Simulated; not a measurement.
{"material": "amorphous Ge₂₀P₁₀Se₇₀", "nominal_atomic_percent": {"Ge": 20.0, "P": 10.0, "Se": 70.0}, "how_its_cells_were_made": "A learned potential (a NEP) cooled 6 melts of about 100 atoms (starting temperature 1200 K) at 0.7 K/ps, under 0.3 GPa, and another, PET-MAD, annealed them. VASP, in r²SCAN+rVV10 without spin, then relaxed each glass's atoms and volume at 0 K. The melts were cooled under a load, which was chosen to bring six trial glasses near their measured densities. So fast a quench leaves more disorder than a real glass has, and the composition may really crystallise or unmix.", "cell": "Number 3 of 6. One cell's values scatter about the glass's.", "atoms_in_the_cell": {"Ge": 20, "P": 10, "Se": 70}, "structure": {"method": "A learned potential's quench, last relaxed in r²SCAN+rVV10 by our DFT code.", "cubic_cell_side_angstrom": 14.49, "positions_angstrom": {"Ge": [[13.93, 2.48, 2.87], [13.88, 5.71, 1.65], [14.17, 5.08, 9.27], [13.45, 8.91, 3.31], [11.12, 7.32, 9.11], [12.8, 2.73, 10.91], [3.85, 12.87, 13.72], [2.37, 14.29, 7.56], [0.84, 12.2, 14.01], [6.02, 6.44, 11.86], [7.25, 13.26, 12.61], [7.98, 12.38, 4.81], [13.79, 9.16, 0.38], [8.12, 5.3, 0.09], [9.0, 4.29, 5.75], [8.2, 12.03, 1.2], [6.59, 9.61, 3.35], [9.72, 6.89, 11.79], [1.89, 4.69, 4.01], [8.22, 1.02, 6.43]], "P": [[3.12, 5.0, 10.43], [0.42, 14.02, 2.55], [10.11, 0.62, 12.07], [10.63, 7.0, 5.69], [14.27, 11.82, 5.38], [3.76, 8.71, 9.15], [12.09, 13.98, 12.33], [4.4, 6.97, 4.77], [3.04, 11.51, 8.34], [4.01, 2.28, 8.8]], "Se": [[8.86, 6.23, 4.42], [9.14, 11.87, 12.12], [5.85, 9.62, 9.15], [8.58, 3.24, 1.2], [13.01, 6.61, 3.67], [12.28, 12.77, 10.44], [13.93, 4.76, 11.59], [14.14, 11.86, 7.67], [1.98, 5.64, 8.62], [13.77, 1.01, 12.19], [2.61, 10.36, 10.27], [11.61, 14.46, 8.95], [10.23, 6.18, 13.99], [13.6, 6.92, 14.11], [14.49, 3.61, 4.91], [14.24, 10.37, 12.91], [3.93, 3.59, 4.56], [9.63, 12.13, 3.09], [6.75, 4.45, 12.84], [5.19, 5.46, 9.79], [0.97, 9.17, 2.08], [11.19, 8.62, 11.12], [8.87, 10.45, 14.02], [13.36, 7.09, 8.28], [9.18, 13.33, 6.62], [4.93, 2.15, 0.16], [4.13, 7.66, 12.64], [11.09, 4.97, 6.68], [7.65, 8.06, 11.48], [6.84, 0.45, 11.11], [9.36, 0.02, 9.97], [12.54, 3.75, 1.41], [8.31, 2.34, 8.42], [2.0, 13.42, 12.31], [11.93, 9.84, 1.73], [5.93, 0.71, 5.96], [13.03, 0.41, 3.58], [7.84, 14.13, 0.27], [2.13, 6.85, 5.05], [5.28, 11.85, 8.51], [5.51, 11.63, 12.67], [2.06, 11.59, 4.96], [9.35, 2.2, 4.69], [0.05, 14.14, 8.03], [6.19, 13.77, 4.08], [4.15, 0.05, 0.92], [1.35, 1.56, 1.86], [10.11, 5.37, 9.99], [7.19, 4.13, 7.24], [2.98, 9.56, 7.16], [6.72, 7.0, 1.01], [4.4, 8.7, 3.29], [7.31, 10.19, 5.51], [5.5, 7.15, 6.54], [2.7, 11.5, 0.81], [9.77, 8.31, 7.44], [10.62, 2.78, 11.88], [13.67, 13.32, 0.76], [5.05, 5.28, 3.34], [2.86, 2.82, 10.79], [13.27, 2.99, 8.58], [6.02, 11.5, 2.03], [8.28, 8.47, 2.03], [13.68, 9.61, 5.54], [6.38, 2.78, 1.91], [4.06, 0.04, 9.3], [1.7, 5.06, 1.66], [2.58, 5.91, 12.45], [2.64, 13.85, 5.22], [2.4, 2.21, 7.2]]}}, "density": {"method": "The volume that VASP's r²SCAN+rVV10 gave after the learned potential's quench.", "known_error": "It was about 4% under the measured density in 32 chalcogenide glasses and films.", "g_per_cm3": 3.98}, "thermal_conductivity": {"method": "Calculated by the harmonic theory of Allen and Feldman, in r²SCAN+rVV10 without spin, by our plane-wave PAW DFT code. That relaxed the cell's atoms again at its volume, to 0.003 eV/Å, and found its force constants by perturbation theory, at 300 eV and Γ. They were interpolated to 4×4×4 wavevectors, with the long-ranged forces of the Born charges. A mode's diffusivity sums its couplings to the others by the heat flux, and we gave that sum's delta function a Gaussian's standard deviation of 0.43 meV, which is four spacings of the lower half of the modes. The modes have Bose–Einstein statistics, and the structure is frozen at every temperature. Anharmonicity, the long free paths of sound waves, any electrons' heat and a film's interfaces are left out.", "known_error": "It usually reads low, and it failed its check on changes. For about 35 chalcogenide glasses and films at room temperature, it gave a median of about 0.75 of the measured value, and 0.6 to 1.15 for eight in ten. Most bulk selenides read about 0.7, as did Ge₂Sb₂Te₅, the best-measured film, while one laboratory's films and two Te-rich glasses mostly read high. It followed the changes among bulk Ge–Ga–Se glasses, but among like tellurides it did worse than assuming none. Other temperatures are unchecked, and many such glasses soften or crystallise below 600 K.", "at_300_k_w_per_m_k": 0.132, "along_x_y_and_z_at_300_k_w_per_m_k": [0.12, 0.167, 0.107], "by_temperature_w_per_m_k": {"100 K": 0.118, "150 K": 0.126, "200 K": 0.129, "250 K": 0.131, "300 K": 0.132, "400 K": 0.133, "500 K": 0.133, "600 K": 0.133}}, "dielectric_response": {"method": "Perturbation theory in r²SCAN+rVV10 by our DFT code, on one shifted k-point, with the ions' part from the harmonic modes at Γ. One soft mode can dominate that part in a cell.", "known_error": "These weren't checked against measurements, and defect levels in a quenched cell's gap can inflate them. In 99 chalcogenide cells the electronic constant was a median 6% above that of a method in VASP, and the static one 9%. In this cell, the program warned that the k-points may be too few for this response.", "electronic_dielectric_constant": 6.65, "static_dielectric_constant": 9.69, "mean_born_charges_e": {"Ge": 2.34, "P": 1.17, "Se": -0.84}}, "run_times": ["r²SCAN+rVV10 relaxation, perturbation theory with a field and Allen–Feldman sums in our DFT code (100 atoms): 980 s on 16 vCPUs (AMD EPYC)."]}